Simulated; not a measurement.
{"series": "Selective deposition: each inhibitor on amorphous SiO₂ with 4.1 F per nm²", "what_changes": "the inhibitor", "about": "These values are gathered from the members' own records, and the series may have further members that aren't given here. A pair of members is compared in the methods that have both. The methods disagree on it if two put it in opposite orders, each by more than any stated margin, and it's otherwise too close to tell if one is within that margin. Signs are counted likewise. A percentage is null where the mean size is within the margin. Agreement between methods doesn't show that they're right.", "quantities": [{"quantity": "the whole molecule's adsorption energy, in eV", "methods_and_checks": ["Plane-wave PAW DFT on slabs in the DFT code. Learned potentials proposed the structures, r²SCAN+rVV10 converged them, and any other method is a single point on those. Energies have no zero-point terms. The fastest of the searched reactions is taken for each member, by transition-state theory at 250 °C and 10 Pa, so its sort can change along the series. No rate can exceed the gas's collisions with a site. A star marks what is bound to the surface, and an amorphous face is one small patch, whose sites may not be typical. A product can fall back until its by-product leaves, or until a further step uses it up, which is assumed to take a second. An H atom that splits off an arriving molecule on a metal is assumed not to return. This method's transition states missed our check against measurements: r²SCAN+rVV10 put 18 of 19, mostly of small molecules on silicon and metals, lower against the gas than experiments do, and was off by 0.38 eV on average (76% of their mean size, or 3.7 decades in a rate at 250 °C), and rev-vdW-DF2 by 0.30 eV (59%). A second check judged r²SCAN+rVV10's mean errors by pass marks that we fixed beforehand. Its measurements are mostly of small molecules, and its desorptions mostly of weakly bound ones, near 200 K. The 55 free-energy barriers to desorption from metals were 22% off, mostly too high, which passes, but is no better than guessing one value for all (rev-vdW-DF2 was 30% off, mostly too low, and misses). Without Au and Ag r²SCAN+rVV10's error is 32%, which would miss. The 31 on bare oxides and graphite were 18% off, which passes (rev-vdW-DF2 was 29% off, and misses). The 20 prefactors of desorption were 1.5 decades off, mostly too high, which only just passes, but is no better than guessing one value for all. The 16 free-energy barriers to a first reaction on metals were 26% off, mostly too low, which misses (rev-vdW-DF2 was 26% off, mostly too low, and misses). The 14 free-energy barriers to a layer's decomposition on metals were 51% off, mostly too high, which misses, and is no better than guessing one value for all (rev-vdW-DF2 was 50% off, and misses). The worst was four times too high, in a perfect layer that left its fragments no free site, and 3 more layers gave no value. The 10 chances that a precursor reacts at a collision were 4.2 decades off, too high in 8, which misses, and is no better than guessing one value for all (rev-vdW-DF2 was 4.0 decades off, too high in 8, and misses). About half of those references are our estimates from the dose that saturates a face, whereas the calculation is for its best site. The 12 chances that H₂ or CH₄ reacts at a collision with a metal were 1.6 decades off, too high in 12, which passes (rev-vdW-DF2 was 1.0 decades off, too high in 10, and passes). The 43 full layers' densities were 27% off, which misses. On metals the outcome was right for 42 of 43 molecules that react on heating, and 18 of 27 that leave whole, which misses. Another 5 of its slowest cases hadn't ended. No rate was checked for a precursor of Mo, Ru or Hf, on a native oxide, or for any precursor on a layer. These are calculated steps on ideal slabs, and no forecast of whether or where a film grows, even where the methods agree. A rule that we built on such steps called 22 of 50 published cases of selective deposition rightly (44%), where always saying “no selectivity” gets 25."], "members": [{"member": "BuSH [butanethiol]", "r²SCAN+rVV10": -0.65, "rev-vdW-DF2": -0.57, "optB88-vdW": -0.86, "HSE06-D3(BJ)": -0.73, "ωB97M-V": -0.72}, {"member": "SiMe₃(NMe₂) [(dimethylamino)trimethylsilane]", "r²SCAN+rVV10": -0.66, "rev-vdW-DF2": -0.58, "optB88-vdW": -0.9, "HSE06-D3(BJ)": -0.76, "ωB97M-V": -0.72}, {"member": "aniline", "r²SCAN+rVV10": -0.7, "rev-vdW-DF2": -0.59, "optB88-vdW": -0.88, "HSE06-D3(BJ)": -0.79, "ωB97M-V": -0.77}], "agreement": {"margin": 0.03, "all methods": {"on_each_member's_sign": {"agree": 3, "disagree": 0}, "on_each_pair's_order": {"agree": 0, "disagree": 0, "too_close_to_tell": 3}}, "rev-vdW-DF2 against r²SCAN+rVV10": {"on_each_member's_sign": {"agree": 3, "disagree": 0}, "on_each_pair's_order": {"agree": 0, "disagree": 0, "too_close_to_tell": 3}, "mean_difference": 0.09, "mean_absolute_difference_as_percent_of_the_mean_size": 13.4, "mean_absolute_difference_in_changes_between_members_as_percent_of_their_mean_size": 60.0}, "optB88-vdW against r²SCAN+rVV10": {"on_each_member's_sign": {"agree": 3, "disagree": 0}, "on_each_pair's_order": {"agree": 0, "disagree": 0, "too_close_to_tell": 3}, "mean_difference": -0.21, "mean_absolute_difference_as_percent_of_the_mean_size": 31.3, "mean_absolute_difference_in_changes_between_members_as_percent_of_their_mean_size": 120.0}, "HSE06-D3(BJ) against r²SCAN+rVV10": {"on_each_member's_sign": {"agree": 3, "disagree": 0}, "on_each_pair's_order": {"agree": 1, "disagree": 0, "too_close_to_tell": 2}, "mean_difference": -0.09, "mean_absolute_difference_as_percent_of_the_mean_size": 13.4, "mean_absolute_difference_in_changes_between_members_as_percent_of_their_mean_size": 40.0}, "ωB97M-V against r²SCAN+rVV10": {"on_each_member's_sign": {"agree": 3, "disagree": 0}, "on_each_pair's_order": {"agree": 2, "disagree": 0, "too_close_to_tell": 1}, "mean_difference": -0.0667, "mean_absolute_difference_as_percent_of_the_mean_size": 10.0, "mean_absolute_difference_in_changes_between_members_as_percent_of_their_mean_size": 20.0}}}, {"quantity": "the energy of the fastest reaction's top, from the reactants, in eV", "methods_and_checks": ["Plane-wave PAW DFT on slabs in the DFT code. Learned potentials proposed the structures, r²SCAN+rVV10 converged them, and any other method is a single point on those. Energies have no zero-point terms. The fastest of the searched reactions is taken for each member, by transition-state theory at 250 °C and 10 Pa, so its sort can change along the series. No rate can exceed the gas's collisions with a site. A star marks what is bound to the surface, and an amorphous face is one small patch, whose sites may not be typical. A product can fall back until its by-product leaves, or until a further step uses it up, which is assumed to take a second. An H atom that splits off an arriving molecule on a metal is assumed not to return. This method's transition states missed our check against measurements: r²SCAN+rVV10 put 18 of 19, mostly of small molecules on silicon and metals, lower against the gas than experiments do, and was off by 0.38 eV on average (76% of their mean size, or 3.7 decades in a rate at 250 °C), and rev-vdW-DF2 by 0.30 eV (59%). A second check judged r²SCAN+rVV10's mean errors by pass marks that we fixed beforehand. Its measurements are mostly of small molecules, and its desorptions mostly of weakly bound ones, near 200 K. The 55 free-energy barriers to desorption from metals were 22% off, mostly too high, which passes, but is no better than guessing one value for all (rev-vdW-DF2 was 30% off, mostly too low, and misses). Without Au and Ag r²SCAN+rVV10's error is 32%, which would miss. The 31 on bare oxides and graphite were 18% off, which passes (rev-vdW-DF2 was 29% off, and misses). The 20 prefactors of desorption were 1.5 decades off, mostly too high, which only just passes, but is no better than guessing one value for all. The 16 free-energy barriers to a first reaction on metals were 26% off, mostly too low, which misses (rev-vdW-DF2 was 26% off, mostly too low, and misses). The 14 free-energy barriers to a layer's decomposition on metals were 51% off, mostly too high, which misses, and is no better than guessing one value for all (rev-vdW-DF2 was 50% off, and misses). The worst was four times too high, in a perfect layer that left its fragments no free site, and 3 more layers gave no value. The 10 chances that a precursor reacts at a collision were 4.2 decades off, too high in 8, which misses, and is no better than guessing one value for all (rev-vdW-DF2 was 4.0 decades off, too high in 8, and misses). About half of those references are our estimates from the dose that saturates a face, whereas the calculation is for its best site. The 12 chances that H₂ or CH₄ reacts at a collision with a metal were 1.6 decades off, too high in 12, which passes (rev-vdW-DF2 was 1.0 decades off, too high in 10, and passes). The 43 full layers' densities were 27% off, which misses. On metals the outcome was right for 42 of 43 molecules that react on heating, and 18 of 27 that leave whole, which misses. Another 5 of its slowest cases hadn't ended. No rate was checked for a precursor of Mo, Ru or Hf, on a native oxide, or for any precursor on a layer. These are calculated steps on ideal slabs, and no forecast of whether or where a film grows, even where the methods agree. A rule that we built on such steps called 22 of 50 published cases of selective deposition rightly (44%), where always saying “no selectivity” gets 25."], "members": [{"member": "BuSH [butanethiol]", "note": "F* + BuSH → SBu* + HF. Another reaction is quicker, but mostly turns back (BuSH → SBu* + H*, by S–H scission, opening one of the face's Si–O bonds).", "r²SCAN+rVV10": 1.17, "rev-vdW-DF2": 1.09, "optB88-vdW": 0.95, "HSE06-D3(BJ)": 1.11, "ωB97M-V": 1.31}, {"member": "SiMe₃(NMe₂) [(dimethylamino)trimethylsilane]", "note": "SiMe₃(NMe₂) → SiMe₃* + NMe₂*, opening one of the face's Si–O bonds. Its top has no imaginary vibration among the atoms that were moved, so it's very flat, or needs more of the face to move.", "r²SCAN+rVV10": 0.35, "rev-vdW-DF2": 0.45, "optB88-vdW": 0.26, "HSE06-D3(BJ)": 0.38, "ωB97M-V": 0.28}, {"member": "aniline", "note": "F* + aniline → NHPh* + HF.", "r²SCAN+rVV10": 0.71, "rev-vdW-DF2": 0.76, "optB88-vdW": 0.66, "HSE06-D3(BJ)": 0.71, "ωB97M-V": 0.73}], "agreement": {"margin": 0.03, "all methods": {"on_each_member's_sign": {"agree": 3, "disagree": 0}, "on_each_pair's_order": {"agree": 3, "disagree": 0}}, "rev-vdW-DF2 against r²SCAN+rVV10": {"on_each_member's_sign": {"agree": 3, "disagree": 0}, "on_each_pair's_order": {"agree": 3, "disagree": 0}, "mean_difference": 0.0233, "mean_absolute_difference_as_percent_of_the_mean_size": 10.3, "mean_absolute_difference_in_changes_between_members_as_percent_of_their_mean_size": 22.0}, "optB88-vdW against r²SCAN+rVV10": {"on_each_member's_sign": {"agree": 3, "disagree": 0}, "on_each_pair's_order": {"agree": 3, "disagree": 0}, "mean_difference": -0.12, "mean_absolute_difference_as_percent_of_the_mean_size": 16.1, "mean_absolute_difference_in_changes_between_members_as_percent_of_their_mean_size": 20.7}, "HSE06-D3(BJ) against r²SCAN+rVV10": {"on_each_member's_sign": {"agree": 3, "disagree": 0}, "on_each_pair's_order": {"agree": 3, "disagree": 0}, "mean_difference": -0.01, "mean_absolute_difference_as_percent_of_the_mean_size": 4.0, "mean_absolute_difference_in_changes_between_members_as_percent_of_their_mean_size": 11.0}, "ωB97M-V against r²SCAN+rVV10": {"on_each_member's_sign": {"agree": 3, "disagree": 0}, "on_each_pair's_order": {"agree": 3, "disagree": 0}, "mean_difference": 0.03, "mean_absolute_difference_as_percent_of_the_mean_size": 10.3, "mean_absolute_difference_in_changes_between_members_as_percent_of_their_mean_size": 25.6}}}, {"quantity": "the fastest reaction's barrier from the bound molecule, in eV", "methods_and_checks": ["Plane-wave PAW DFT on slabs in the DFT code. Learned potentials proposed the structures, r²SCAN+rVV10 converged them, and any other method is a single point on those. Energies have no zero-point terms. The fastest of the searched reactions is taken for each member, by transition-state theory at 250 °C and 10 Pa, so its sort can change along the series. No rate can exceed the gas's collisions with a site. A star marks what is bound to the surface, and an amorphous face is one small patch, whose sites may not be typical. A product can fall back until its by-product leaves, or until a further step uses it up, which is assumed to take a second. An H atom that splits off an arriving molecule on a metal is assumed not to return. This method's transition states missed our check against measurements: r²SCAN+rVV10 put 18 of 19, mostly of small molecules on silicon and metals, lower against the gas than experiments do, and was off by 0.38 eV on average (76% of their mean size, or 3.7 decades in a rate at 250 °C), and rev-vdW-DF2 by 0.30 eV (59%). A second check judged r²SCAN+rVV10's mean errors by pass marks that we fixed beforehand. Its measurements are mostly of small molecules, and its desorptions mostly of weakly bound ones, near 200 K. The 55 free-energy barriers to desorption from metals were 22% off, mostly too high, which passes, but is no better than guessing one value for all (rev-vdW-DF2 was 30% off, mostly too low, and misses). Without Au and Ag r²SCAN+rVV10's error is 32%, which would miss. The 31 on bare oxides and graphite were 18% off, which passes (rev-vdW-DF2 was 29% off, and misses). The 20 prefactors of desorption were 1.5 decades off, mostly too high, which only just passes, but is no better than guessing one value for all. The 16 free-energy barriers to a first reaction on metals were 26% off, mostly too low, which misses (rev-vdW-DF2 was 26% off, mostly too low, and misses). The 14 free-energy barriers to a layer's decomposition on metals were 51% off, mostly too high, which misses, and is no better than guessing one value for all (rev-vdW-DF2 was 50% off, and misses). The worst was four times too high, in a perfect layer that left its fragments no free site, and 3 more layers gave no value. The 10 chances that a precursor reacts at a collision were 4.2 decades off, too high in 8, which misses, and is no better than guessing one value for all (rev-vdW-DF2 was 4.0 decades off, too high in 8, and misses). About half of those references are our estimates from the dose that saturates a face, whereas the calculation is for its best site. The 12 chances that H₂ or CH₄ reacts at a collision with a metal were 1.6 decades off, too high in 12, which passes (rev-vdW-DF2 was 1.0 decades off, too high in 10, and passes). The 43 full layers' densities were 27% off, which misses. On metals the outcome was right for 42 of 43 molecules that react on heating, and 18 of 27 that leave whole, which misses. Another 5 of its slowest cases hadn't ended. No rate was checked for a precursor of Mo, Ru or Hf, on a native oxide, or for any precursor on a layer. These are calculated steps on ideal slabs, and no forecast of whether or where a film grows, even where the methods agree. A rule that we built on such steps called 22 of 50 published cases of selective deposition rightly (44%), where always saying “no selectivity” gets 25."], "members": [{"member": "BuSH [butanethiol]", "note": "F* + BuSH → SBu* + HF. Another reaction is quicker, but mostly turns back (BuSH → SBu* + H*, by S–H scission, opening one of the face's Si–O bonds).", "r²SCAN+rVV10": 1.82, "rev-vdW-DF2": 1.66, "optB88-vdW": 1.81, "HSE06-D3(BJ)": 1.83, "ωB97M-V": 2.03}, {"member": "SiMe₃(NMe₂) [(dimethylamino)trimethylsilane]", "note": "SiMe₃(NMe₂) → SiMe₃* + NMe₂*, opening one of the face's Si–O bonds. Its top has no imaginary vibration among the atoms that were moved, so it's very flat, or needs more of the face to move.", "r²SCAN+rVV10": 1.01, "rev-vdW-DF2": 1.03, "optB88-vdW": 1.16, "HSE06-D3(BJ)": 1.14, "ωB97M-V": 1.01}, {"member": "aniline", "note": "F* + aniline → NHPh* + HF.", "r²SCAN+rVV10": 1.42, "rev-vdW-DF2": 1.35, "optB88-vdW": 1.54, "HSE06-D3(BJ)": 1.5, "ωB97M-V": 1.51}], "agreement": {"margin": 0.03, "all methods": {"on_each_member's_sign": {"agree": 3, "disagree": 0}, "on_each_pair's_order": {"agree": 3, "disagree": 0}}, "rev-vdW-DF2 against r²SCAN+rVV10": {"on_each_member's_sign": {"agree": 3, "disagree": 0}, "on_each_pair's_order": {"agree": 3, "disagree": 0}, "mean_difference": -0.07, "mean_absolute_difference_as_percent_of_the_mean_size": 5.9, "mean_absolute_difference_in_changes_between_members_as_percent_of_their_mean_size": 22.2}, "optB88-vdW against r²SCAN+rVV10": {"on_each_member's_sign": {"agree": 3, "disagree": 0}, "on_each_pair's_order": {"agree": 3, "disagree": 0}, "mean_difference": 0.0867, "mean_absolute_difference_as_percent_of_the_mean_size": 6.6, "mean_absolute_difference_in_changes_between_members_as_percent_of_their_mean_size": 19.8}, "HSE06-D3(BJ) against r²SCAN+rVV10": {"on_each_member's_sign": {"agree": 3, "disagree": 0}, "on_each_pair's_order": {"agree": 3, "disagree": 0}, "mean_difference": 0.0733, "mean_absolute_difference_as_percent_of_the_mean_size": 5.2, "mean_absolute_difference_in_changes_between_members_as_percent_of_their_mean_size": 14.8}, "ωB97M-V against r²SCAN+rVV10": {"on_each_member's_sign": {"agree": 3, "disagree": 0}, "on_each_pair's_order": {"agree": 3, "disagree": 0}, "mean_difference": 0.1, "mean_absolute_difference_as_percent_of_the_mean_size": 7.1, "mean_absolute_difference_in_changes_between_members_as_percent_of_their_mean_size": 25.9}}}, {"quantity": "the fastest reaction's effective free-energy barrier G at 250 °C and 10 Pa, in eV, such that its rate for a site is (kT/h) exp(−G/kT)", "methods_and_checks": ["Plane-wave PAW DFT on slabs in the DFT code. Learned potentials proposed the structures, r²SCAN+rVV10 converged them, and any other method is a single point on those. Energies have no zero-point terms. The fastest of the searched reactions is taken for each member, by transition-state theory at 250 °C and 10 Pa, so its sort can change along the series. No rate can exceed the gas's collisions with a site. A star marks what is bound to the surface, and an amorphous face is one small patch, whose sites may not be typical. A product can fall back until its by-product leaves, or until a further step uses it up, which is assumed to take a second. An H atom that splits off an arriving molecule on a metal is assumed not to return. This method's transition states missed our check against measurements: r²SCAN+rVV10 put 18 of 19, mostly of small molecules on silicon and metals, lower against the gas than experiments do, and was off by 0.38 eV on average (76% of their mean size, or 3.7 decades in a rate at 250 °C), and rev-vdW-DF2 by 0.30 eV (59%). A second check judged r²SCAN+rVV10's mean errors by pass marks that we fixed beforehand. Its measurements are mostly of small molecules, and its desorptions mostly of weakly bound ones, near 200 K. The 55 free-energy barriers to desorption from metals were 22% off, mostly too high, which passes, but is no better than guessing one value for all (rev-vdW-DF2 was 30% off, mostly too low, and misses). Without Au and Ag r²SCAN+rVV10's error is 32%, which would miss. The 31 on bare oxides and graphite were 18% off, which passes (rev-vdW-DF2 was 29% off, and misses). The 20 prefactors of desorption were 1.5 decades off, mostly too high, which only just passes, but is no better than guessing one value for all. The 16 free-energy barriers to a first reaction on metals were 26% off, mostly too low, which misses (rev-vdW-DF2 was 26% off, mostly too low, and misses). The 14 free-energy barriers to a layer's decomposition on metals were 51% off, mostly too high, which misses, and is no better than guessing one value for all (rev-vdW-DF2 was 50% off, and misses). The worst was four times too high, in a perfect layer that left its fragments no free site, and 3 more layers gave no value. The 10 chances that a precursor reacts at a collision were 4.2 decades off, too high in 8, which misses, and is no better than guessing one value for all (rev-vdW-DF2 was 4.0 decades off, too high in 8, and misses). About half of those references are our estimates from the dose that saturates a face, whereas the calculation is for its best site. The 12 chances that H₂ or CH₄ reacts at a collision with a metal were 1.6 decades off, too high in 12, which passes (rev-vdW-DF2 was 1.0 decades off, too high in 10, and passes). The 43 full layers' densities were 27% off, which misses. On metals the outcome was right for 42 of 43 molecules that react on heating, and 18 of 27 that leave whole, which misses. Another 5 of its slowest cases hadn't ended. No rate was checked for a precursor of Mo, Ru or Hf, on a native oxide, or for any precursor on a layer. These are calculated steps on ideal slabs, and no forecast of whether or where a film grows, even where the methods agree. A rule that we built on such steps called 22 of 50 published cases of selective deposition rightly (44%), where always saying “no selectivity” gets 25."], "members": [{"member": "BuSH [butanethiol]", "note": "F* + BuSH → SBu* + HF. Another reaction is quicker, but mostly turns back (BuSH → SBu* + H*, by S–H scission, opening one of the face's Si–O bonds). In r²SCAN+rVV10 that rate is 10^-11.9 s⁻¹.", "r²SCAN+rVV10": 2.59, "rev-vdW-DF2": 2.51, "optB88-vdW": 2.37, "HSE06-D3(BJ)": 2.53, "ωB97M-V": 2.73}, {"member": "SiMe₃(NMe₂) [(dimethylamino)trimethylsilane]", "note": "SiMe₃(NMe₂) → SiMe₃* + NMe₂*, opening one of the face's Si–O bonds. Its top has no imaginary vibration among the atoms that were moved, so it's very flat, or needs more of the face to move. In r²SCAN+rVV10 that rate is 10^-8.0 s⁻¹.", "r²SCAN+rVV10": 2.18, "rev-vdW-DF2": 2.28, "optB88-vdW": 2.09, "HSE06-D3(BJ)": 2.21, "ωB97M-V": 2.11}, {"member": "aniline", "note": "F* + aniline → NHPh* + HF. In r²SCAN+rVV10 that rate is 10^-7.9 s⁻¹.", "r²SCAN+rVV10": 2.17, "rev-vdW-DF2": 2.21, "optB88-vdW": 2.11, "HSE06-D3(BJ)": 2.17, "ωB97M-V": 2.19}], "agreement": {"margin": 0.05, "all methods": {"on_each_member's_sign": {"agree": 3, "disagree": 0}, "on_each_pair's_order": {"agree": 2, "disagree": 1}}, "rev-vdW-DF2 against r²SCAN+rVV10": {"on_each_member's_sign": {"agree": 3, "disagree": 0}, "on_each_pair's_order": {"agree": 2, "disagree": 0, "too_close_to_tell": 1}, "mean_difference": 0.02, "mean_absolute_difference_as_percent_of_the_mean_size": 3.2, "mean_absolute_difference_in_changes_between_members_as_percent_of_their_mean_size": 42.9}, "optB88-vdW against r²SCAN+rVV10": {"on_each_member's_sign": {"agree": 3, "disagree": 0}, "on_each_pair's_order": {"agree": 2, "disagree": 0, "too_close_to_tell": 1}, "mean_difference": -0.123, "mean_absolute_difference_as_percent_of_the_mean_size": 5.3, "mean_absolute_difference_in_changes_between_members_as_percent_of_their_mean_size": 38.1}, "HSE06-D3(BJ) against r²SCAN+rVV10": {"on_each_member's_sign": {"agree": 3, "disagree": 0}, "on_each_pair's_order": {"agree": 2, "disagree": 0, "too_close_to_tell": 1}, "mean_difference": -0.01, "mean_absolute_difference_as_percent_of_the_mean_size": 1.3, "mean_absolute_difference_in_changes_between_members_as_percent_of_their_mean_size": 21.4}, "ωB97M-V against r²SCAN+rVV10": {"on_each_member's_sign": {"agree": 3, "disagree": 0}, "on_each_pair's_order": {"agree": 2, "disagree": 0, "too_close_to_tell": 1}, "mean_difference": 0.03, "mean_absolute_difference_as_percent_of_the_mean_size": 3.3, "mean_absolute_difference_in_changes_between_members_as_percent_of_their_mean_size": 50.0}}}]}